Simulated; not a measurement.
{"material": "amorphous Hf₀.₈Ga₀.₂O₁.₉ on 4H-SiC", "family": "amorphous insulators on GaN and silicon carbide", "design": {"channel": "4H-SiC", "host": "Hf", "guest": "Ga", "share": 0.2, "nitrogen": 0}, "what": "one periodic stack of partly crystallised Hf₀.₈Ga₀.₂O₁.₉ and 4H-SiC(0001), with two interfaces", "formula": "Ga6Hf24C120H24O69Si120", "method": "Quenched from the melt with the learned potential PET-MAD, and partly relaxed in r²SCAN with the channel's inner planes held. The barriers use this stack's line-up, HSE06 edges for the channel, and dielectric-dependent PBE0 edges for the vibrating glass. The channel is two mirrored halves, whose backs are capped with hydrogen and face each other across a gap.", "check_against_measurements": {"summary": "Barriers for holes were compared with 18 photoemission values from three groups, mostly of simple oxides on GaN. A change of insulator within one group's values was 0.63 eV off, against 1.03 eV for predicting no change, but among the metal oxides alone it was hardly better than predicting no change. Barriers for electrons failed the same check (1.6 eV off, no better than no change), and oxynitrides, the interface's own dipole and the other properties are unchecked.", "properties": {"barrier for holes": {"bar": "missed, with an error in a change of 0.63 eV, where 0.5 was allowed and predicting no change gives 1.03", "least_change_taken_as_resolved": "0.65 eV"}}, "failed": {"barrier for electrons": "an error in a change of 1.63 eV, against a bar of 0.50 and 1.60 for predicting no change"}}, "known_limit": "Against 12 measured cases on GaN and SiC, ten of this method's conduction edges were within about 0.8 eV, as often high as low. MgO's was about 3 eV too low, and that of an oxide of Al and Ti 1.5 eV too high. So a change in the barrier for electrons between insulators was no better than predicting none.", "caveats": ["By our own rule, a cell is partly crystallised if its cations' strongest Bragg peak is over half a perfect crystal's. Glassy ones have 0.15 to 0.4 of it, and some lie between.", "The hybrid's gaps of these glasses can miss those of real films by about 2 eV either way. Silica's is 9.9 eV against a measured 8.9 (Afanas'ev and Stesmans, 2000), and MgO's barriers on GaN are 2.3 eV for holes and 0.1 for electrons, against a measured 1.2 and 2.8 (Supardan and colleagues, 2019)."], "against_photoemission": "This very pair wasn't compared. In the check's HfO₂ on 4H-SiC, the insulator's conduction edge over the channel's valence edge is 0.23 eV above one group's measured value, and the barrier for holes is 0.57 eV above one group's measured value. This design may miss by another amount.", "quench_ps": 13.8, "partly_crystallised": true, "strongest_bragg_peak_of_the_cations": 0.683, "barriers_ev": {"electrons": 0.408, "holes": 2.174}, "r2scan_gap_at_one_k_point_ev": 2.808, "largest_force_left_ev_angstrom": 0.072, "structure_from_learned_potential": {"lattice_angstrom": [[9.228, 5.328, 0.0], [-9.228, 5.328, 0.0], [0.0, 0.0, 43.166]], "sites_fractional": [["Si", 0.0011, 0.5028, 0.6355], ["Si", 0.1654, 0.8355, 0.6361], ["Si", 0.9986, 0.9969, 0.6361], ["Si", 0.1673, 0.334, 0.6352], ["Si", 0.3336, 0.6692, 0.6351], ["Si", 0.3334, 0.1672, 0.6344], ["Si", 0.4966, 0.5031, 0.6359], ["Si", 0.6654, 0.8346, 0.6356], ["Si", 0.5042, 0.0033, 0.6347], ["Si", 0.6669, 0.3372, 0.6352], ["Si", 0.8327, 0.6673, 0.6352], ["Si", 0.8381, 0.1703, 0.6341], ["C", 0.1673, 0.6696, 0.6211], ["C", 0.3355, 0.0014, 0.621], ["C", 0.1656, 0.1654, 0.6208], ["C", 0.3328, 0.5018, 0.6204], ["C", 0.5007, 0.8357, 0.6204], ["C", 0.4992, 0.3368, 0.6209], ["C", 0.6647, 0.6676, 0.6213], ["C", 0.8333, 0.9996, 0.6208], ["C", 0.669, 0.1707, 0.6205], ["C", 0.8334, 0.5011, 0.6206], ["C", 0.9988, 0.8326, 0.6203], ["C", 0.0028, 0.3368, 0.6205], ["Si", 0.1666, 0.6672, 0.5771], ["Si", 0.3336, 0.9999, 0.5768], ["Si", 0.1661, 0.1661, 0.5769], ["Si", 0.3333, 0.5002, 0.5767], ["Si", 0.5001, 0.8338, 0.5766], ["Si", 0.4998, 0.3343, 0.5768], ["Si", 0.6661, 0.6668, 0.577], ["Si", 0.8333, 0.9994, 0.5769], ["Si", 0.6669, 0.1675, 0.5766], ["Si", 0.8334, 0.5001, 0.5768], ["Si", 0.9996, 0.833, 0.5768], ["Si", 0.0007, 0.3341, 0.5767], ["C", 0.1667, 0.5, 0.5621], ["C", 0.3333, 0.8333, 0.5621], ["C", 0.1667, 1.0, 0.5621], ["C", 0.3333, 0.3333, 0.5621], ["C", 0.5, 0.6667, 0.5621], ["C", 0.5, 0.1667, 0.5621], ["C", 0.6667, 0.5, 0.5621], ["C", 0.8333, 0.8333, 0.5621], ["C", 0.6667, 1.0, 0.5621], ["C", 0.8333, 0.3333, 0.5621], ["C", 0.0, 0.6667, 0.5621], ["C", 0.0, 0.1667, 0.5621], ["Si", 0.1667, 0.5, 0.5182], ["Si", 0.3333, 0.8333, 0.5182], ["Si", 0.1667, 1.0, 0.5182], ["Si", 0.3333, 0.3333, 0.5182], ["Si", 0.5, 0.6667, 0.5182], ["Si", 0.5, 0.1667, 0.5182], ["Si", 0.6667, 0.5, 0.5182], ["Si", 0.8333, 0.8333, 0.5182], ["Si", 0.6667, 1.0, 0.5182], ["Si", 0.8333, 0.3333, 0.5182], ["Si", 0.0, 0.6667, 0.5182], ["Si", 0.0, 0.1667, 0.5182], ["C", 0.1667, 0.6667, 0.5036], ["C", 0.3333, 0.0, 0.5036], ["C", 0.1667, 0.1667, 0.5036], ["C", 0.3333, 0.5, 0.5036], ["C", 0.5, 0.8333, 0.5036], ["C", 0.5, 0.3333, 0.5036], ["C", 0.6667, 0.6667, 0.5036], ["C", 0.8333, 0.0, 0.5036], ["C", 0.6667, 0.1667, 0.5036], ["C", 0.8333, 0.5, 0.5036], ["C", 0.0, 0.8333, 0.5036], ["C", 0.0, 0.3333, 0.5036], ["Si", 0.1667, 0.6667, 0.4599], ["Si", 0.3333, 0.0, 0.4599], ["Si", 0.1667, 0.1667, 0.4599], ["Si", 0.3333, 0.5, 0.4599], ["Si", 0.5, 0.8333, 0.4599], ["Si", 0.5, 0.3333, 0.4599], ["Si", 0.6667, 0.6667, 0.4599], ["Si", 0.8333, 0.0, 0.4599], ["Si", 0.6667, 0.1667, 0.4599], ["Si", 0.8333, 0.5, 0.4599], ["Si", 0.0, 0.8333, 0.4599], ["Si", 0.0, 0.3333, 0.4599], ["C", 1.0, 0.5, 0.4454], ["C", 0.1667, 0.8333, 0.4454], ["C", 0.0, 0.0, 0.4454], ["C", 0.1667, 0.3333, 0.4454], ["C", 0.3333, 0.6667, 0.4454], ["C", 0.3333, 0.1667, 0.4454], ["C", 0.5, 0.5, 0.4454], ["C", 0.6667, 0.8333, 0.4454], ["C", 0.5, 1.0, 0.4454], ["C", 0.6667, 0.3333, 0.4454], ["C", 0.8333, 0.6667, 0.4454], ["C", 0.8333, 0.1667, 0.4454], ["Si", 1.0, 0.5, 0.4015], ["Si", 0.1667, 0.8333, 0.4015], ["Si", 0.0, 0.0, 0.4015], ["Si", 0.1667, 0.3333, 0.4015], ["Si", 0.3333, 0.6667, 0.4015], ["Si", 0.3333, 0.1667, 0.4015], ["Si", 0.5, 0.5, 0.4015], ["Si", 0.6667, 0.8333, 0.4015], ["Si", 0.5, 1.0, 0.4015], ["Si", 0.6667, 0.3333, 0.4015], ["Si", 0.8333, 0.6667, 0.4015], ["Si", 0.8333, 0.1667, 0.4015], ["C", 0.1667, 0.6667, 0.3869], ["C", 0.3333, 0.0, 0.3869], ["C", 0.1667, 0.1667, 0.3869], ["C", 0.3333, 0.5, 0.3869], ["C", 0.5, 0.8333, 0.3869], ["C", 0.5, 0.3333, 0.3869], ["C", 0.6667, 0.6667, 0.3869], ["C", 0.8333, 0.0, 0.3869], ["C", 0.6667, 0.1667, 0.3869], ["C", 0.8333, 0.5, 0.3869], ["C", 0.0, 0.8333, 0.3869], ["C", 0.0, 0.3333, 0.3869], ["H", 0.1667, 0.6667, 0.3621], ["H", 0.3333, 0.0, 0.3621], ["H", 0.1667, 0.1667, 0.3621], ["H", 0.3333, 0.5, 0.3621], ["H", 0.5, 0.8333, 0.3621], ["H", 0.5, 0.3333, 0.3621], ["H", 0.6667, 0.6667, 0.3621], ["H", 0.8333, 0.0, 0.3621], ["H", 0.6667, 0.1667, 0.3621], ["H", 0.8333, 0.5, 0.3621], ["H", 0.0, 0.8333, 0.3621], ["H", 0.0, 0.3333, 0.3621], ["Si", 0.9989, 0.503, 0.0013], ["Si", 0.1676, 0.8361, 0.0007], ["Si", 0.9997, 0.0001, 0.9986], ["Si", 0.1627, 0.3341, 0.0002], ["Si", 0.3308, 0.6689, 0.9998], ["Si", 0.3297, 0.1669, 0.9994], ["Si", 0.4908, 0.4958, 0.9997], ["Si", 0.6678, 0.8368, 0.9991], ["Si", 0.4983, 0.9995, 0.0001], ["Si", 0.6653, 0.3358, 0.0004], ["Si", 0.8289, 0.6675, 0.999], ["Si", 0.8313, 0.1704, 0.0004], ["C", 0.1657, 0.6689, 0.015], ["C", 0.3336, 0.0025, 0.0147], ["C", 0.1637, 0.1664, 0.0143], ["C", 0.3301, 0.5013, 0.0144], ["C", 0.5004, 0.8341, 0.0143], ["C", 0.4974, 0.3333, 0.0142], ["C", 0.6613, 0.6659, 0.0132], ["C", 0.834, 0.0028, 0.0137], ["C", 0.664, 0.1681, 0.0145], ["C", 0.8307, 0.5028, 0.0146], ["C", 0.9973, 0.8327, 0.0138], ["C", 0.9973, 0.3345, 0.0149], ["Si", 0.1667, 0.6672, 0.0585], ["Si", 0.3336, 0.0006, 0.0583], ["Si", 0.1658, 0.1662, 0.058], ["Si", 0.3331, 0.5004, 0.0582], ["Si", 0.5003, 0.8333, 0.0581], ["Si", 0.4994, 0.3332, 0.0582], ["Si", 0.6654, 0.6664, 0.0578], ["Si", 0.8338, 0.0007, 0.058], ["Si", 0.6661, 0.1669, 0.0584], ["Si", 0.8328, 0.5009, 0.0584], ["Si", 0.9994, 0.8331, 0.058], ["Si", 0.9995, 0.3332, 0.0585], ["C", 0.1667, 0.5, 0.0728], ["C", 0.3333, 0.8333, 0.0728], ["C", 0.1667, 1.0, 0.0728], ["C", 0.3333, 0.3333, 0.0728], ["C", 0.5, 0.6667, 0.0728], ["C", 0.5, 0.1667, 0.0728], ["C", 0.6667, 0.5, 0.0728], ["C", 0.8333, 0.8333, 0.0728], ["C", 0.6667, 1.0, 0.0728], ["C", 0.8333, 0.3333, 0.0728], ["C", 0.0, 0.6667, 0.0728], ["C", 0.0, 0.1667, 0.0728], ["Si", 0.1667, 0.5, 0.1167], ["Si", 0.3333, 0.8333, 0.1167], ["Si", 0.1667, 1.0, 0.1167], ["Si", 0.3333, 0.3333, 0.1167], ["Si", 0.5, 0.6667, 0.1167], ["Si", 0.5, 0.1667, 0.1167], ["Si", 0.6667, 0.5, 0.1167], ["Si", 0.8333, 0.8333, 0.1167], ["Si", 0.6667, 1.0, 0.1167], ["Si", 0.8333, 0.3333, 0.1167], ["Si", 0.0, 0.6667, 0.1167], ["Si", 0.0, 0.1667, 0.1167], ["C", 0.1667, 0.6667, 0.1313], ["C", 0.3333, 0.0, 0.1313], ["C", 0.1667, 0.1667, 0.1313], ["C", 0.3333, 0.5, 0.1313], ["C", 0.5, 0.8333, 0.1313], ["C", 0.5, 0.3333, 0.1313], ["C", 0.6667, 0.6667, 0.1313], ["C", 0.8333, 0.0, 0.1313], ["C", 0.6667, 0.1667, 0.1313], ["C", 0.8333, 0.5, 0.1313], ["C", 0.0, 0.8333, 0.1313], ["C", 0.0, 0.3333, 0.1313], ["Si", 0.1667, 0.6667, 0.175], ["Si", 0.3333, 0.0, 0.175], ["Si", 0.1667, 0.1667, 0.175], ["Si", 0.3333, 0.5, 0.175], ["Si", 0.5, 0.8333, 0.175], ["Si", 0.5, 0.3333, 0.175], ["Si", 0.6667, 0.6667, 0.175], ["Si", 0.8333, 0.0, 0.175], ["Si", 0.6667, 0.1667, 0.175], ["Si", 0.8333, 0.5, 0.175], ["Si", 0.0, 0.8333, 0.175], ["Si", 0.0, 0.3333, 0.175], ["C", 1.0, 0.5, 0.1894], ["C", 0.1667, 0.8333, 0.1894], ["C", 0.0, 0.0, 0.1894], ["C", 0.1667, 0.3333, 0.1894], ["C", 0.3333, 0.6667, 0.1894], ["C", 0.3333, 0.1667, 0.1894], ["C", 0.5, 0.5, 0.1894], ["C", 0.6667, 0.8333, 0.1894], ["C", 0.5, 1.0, 0.1894], ["C", 0.6667, 0.3333, 0.1894], ["C", 0.8333, 0.6667, 0.1894], ["C", 0.8333, 0.1667, 0.1894], ["Si", 1.0, 0.5, 0.2333], ["Si", 0.1667, 0.8333, 0.2333], ["Si", 0.0, 0.0, 0.2333], ["Si", 0.1667, 0.3333, 0.2333], ["Si", 0.3333, 0.6667, 0.2333], ["Si", 0.3333, 0.1667, 0.2333], ["Si", 0.5, 0.5, 0.2333], ["Si", 0.6667, 0.8333, 0.2333], ["Si", 0.5, 1.0, 0.2333], ["Si", 0.6667, 0.3333, 0.2333], ["Si", 0.8333, 0.6667, 0.2333], ["Si", 0.8333, 0.1667, 0.2333], ["C", 0.1667, 0.6667, 0.2479], ["C", 0.3333, 0.0, 0.2479], ["C", 0.1667, 0.1667, 0.2479], ["C", 0.3333, 0.5, 0.2479], ["C", 0.5, 0.8333, 0.2479], ["C", 0.5, 0.3333, 0.2479], ["C", 0.6667, 0.6667, 0.2479], ["C", 0.8333, 0.0, 0.2479], ["C", 0.6667, 0.1667, 0.2479], ["C", 0.8333, 0.5, 0.2479], ["C", 0.0, 0.8333, 0.2479], ["C", 0.0, 0.3333, 0.2479], ["H", 0.1667, 0.6667, 0.2727], ["H", 0.3333, 0.0, 0.2727], ["H", 0.1667, 0.1667, 0.2727], ["H", 0.3333, 0.5, 0.2727], ["H", 0.5, 0.8333, 0.2727], ["H", 0.5, 0.3333, 0.2727], ["H", 0.6667, 0.6667, 0.2727], ["H", 0.8333, 0.0, 0.2727], ["H", 0.6667, 0.1667, 0.2727], ["H", 0.8333, 0.5, 0.2727], ["H", 0.0, 0.8333, 0.2727], ["H", 0.0, 0.3333, 0.2727], ["Hf", 0.1515, 0.4894, 0.8787], ["O", 0.1871, 0.8532, 0.9629], ["Hf", 0.4993, 0.1379, 0.8835], ["O", 0.3354, 0.0054, 0.9111], ["O", 0.9999, 0.4995, 0.6728], ["O", 0.0026, 0.3345, 0.9095], ["Hf", 0.2982, 0.8354, 0.7554], ["O", 0.3222, 0.664, 0.8568], ["O", 0.4914, 0.8429, 0.9099], ["O", 0.3275, 0.4571, 0.7351], ["O", 0.0222, 0.288, 0.7879], ["O", 0.3454, 0.672, 0.6726], ["O", 0.8467, 0.0167, 0.9096], ["O", 0.1827, 0.1808, 0.9128], ["O", 0.8528, 0.7878, 0.8759], ["Hf", 0.0923, 0.9309, 0.7076], ["O", 0.925, 0.8443, 0.7391], ["O", 0.3371, 0.9984, 0.7277], ["O", 0.1676, 0.1263, 0.7261], ["O", 0.3409, 0.1681, 0.6732], ["Hf", 0.2742, 0.7871, 0.8265], ["O", 0.3218, 0.1697, 0.9617], ["O", 0.9986, 0.985, 0.6738], ["O", 0.0011, 0.9842, 0.9605], ["O", 0.2899, 0.6637, 0.7353], ["Hf", 0.7821, 0.8139, 0.8336], ["O", 0.8102, 0.1869, 0.8416], ["Ga", 0.2929, 0.3597, 0.9348], ["O", 0.3289, 0.4995, 0.9034], ["O", 0.5605, 0.589, 0.8485], ["Ga", 0.609, 0.4563, 0.86], ["O", 0.1601, 0.3401, 0.9631], ["O", 0.6533, 0.8367, 0.6742], ["O", 0.1398, 0.6504, 0.9045], ["O", 0.8072, 0.666, 0.9605], ["O", 0.0384, 0.8468, 0.9146], ["Hf", 0.9765, 0.6841, 0.8784], ["O", 0.6378, 0.8663, 0.8535], ["Hf", 0.7017, 0.0197, 0.7], ["O", 0.7063, 0.1967, 0.7917], ["O", 0.474, 0.4705, 0.9608], ["O", 0.6415, 0.6634, 0.9129], ["O", 0.1013, 0.285, 0.8594], ["O", 0.1438, 0.802, 0.7875], ["O", 0.8198, 0.6554, 0.6729], ["O", 0.5974, 0.2848, 0.8453], ["O", 0.8403, 0.1645, 0.6716], ["O", 0.6714, 0.1733, 0.9082], ["Hf", 0.8594, 0.3626, 0.9334], ["O", 0.0918, 0.7388, 0.7306], ["O", 0.6906, 0.8587, 0.9608], ["Hf", 0.5015, 0.6873, 0.8808], ["O", 0.4557, 0.9828, 0.8511], ["O", 0.8912, 0.49, 0.7885], ["Hf", 0.1862, 0.4765, 0.7639], ["O", 0.801, 0.557, 0.8468], ["Hf", 0.6631, 0.0022, 0.9331], ["Hf", 0.6738, 0.5195, 0.7035], ["O", 0.1793, 0.3315, 0.6728], ["Ga", 0.0009, 0.5591, 0.7106], ["O", 0.7996, 0.7297, 0.7907], ["Ga", 0.9795, 0.1897, 0.8264], ["Hf", 0.7445, 0.8413, 0.7555], ["Ga", 0.02, 0.1749, 0.8963], ["O", 0.5032, 0.9886, 0.962], ["Hf", 0.6227, 0.0138, 0.8208], ["O", 0.6292, 0.6513, 0.7297], ["O", 0.4316, 0.9135, 0.7934], ["Hf", 0.8403, 0.2416, 0.757], ["O", 0.8151, 0.177, 0.9619], ["O", 0.1611, 0.8462, 0.6733], ["O", 0.0126, 0.4215, 0.7367], ["O", 0.6946, 0.9021, 0.7957], ["O", 0.5259, 0.019, 0.6736], ["O", 0.8299, 0.5323, 0.7309], ["Hf", 0.6425, 0.4911, 0.9326], ["O", 0.8225, 0.5073, 0.9102], ["Hf", 0.297, 0.8017, 0.9313], ["Hf", 0.4511, 0.6611, 0.709], ["O", 0.568, 0.853, 0.7316], ["Hf", 0.8512, 0.8351, 0.9254], ["Hf", 0.8146, 0.3822, 0.8275], ["Hf", 0.9395, 0.6817, 0.7689], ["O", 0.6532, 0.3402, 0.6736], ["O", 0.9899, 0.4989, 0.9639], ["O", 0.1304, 0.8069, 0.8502], ["O", 0.3248, 0.6799, 0.9624], ["O", 0.8334, 0.0604, 0.7393], ["O", 0.239, 0.6196, 0.796], ["Ga", 0.1856, 0.022, 0.935], ["O", 0.4963, 0.3315, 0.7217], ["O", 0.6766, 0.3508, 0.9617], ["O", 0.9986, 0.4967, 0.8532], ["Hf", 0.4983, 0.1605, 0.7035], ["O", 0.6754, 0.1763, 0.7246], ["Hf", 0.294, 0.2994, 0.7044], ["O", 0.523, 0.3501, 0.8977], ["O", 0.9469, 0.0079, 0.8294], ["O", 0.4917, 0.5072, 0.6754]]}, "structure_after_r2scan": {"lattice_angstrom": [[9.228, 5.328, 0.0], [-9.228, 5.328, 0.0], [0.0, 0.0, 43.166]], "sites_fractional": [["Si", 0.0013, 0.5008, 0.6353], ["Si", 0.1658, 0.8335, 0.6357], ["Si", 0.9992, 0.9956, 0.6358], ["Si", 0.1677, 0.3322, 0.6352], ["Si", 0.3337, 0.6671, 0.6351], ["Si", 0.3339, 0.1653, 0.6341], ["Si", 0.4973, 0.5012, 0.6355], ["Si", 0.6658, 0.8328, 0.6352], ["Si", 0.5045, 0.0013, 0.6344], ["Si", 0.6675, 0.3352, 0.6349], ["Si", 0.8332, 0.6657, 0.6349], ["Si", 0.8382, 0.1685, 0.634], ["C", 0.1677, 0.6678, 0.621], ["C", 0.3358, 0.9997, 0.6209], ["C", 0.1661, 0.164, 0.6208], ["C", 0.3329, 0.5002, 0.6204], ["C", 0.5007, 0.8339, 0.6204], ["C", 0.4997, 0.335, 0.6208], ["C", 0.6655, 0.6662, 0.6211], ["C", 0.834, 0.9984, 0.6207], ["C", 0.6694, 0.1692, 0.6205], ["C", 0.8339, 0.4997, 0.6205], ["C", 0.9992, 0.8313, 0.6202], ["C", 0.003, 0.335, 0.6205], ["Si", 0.1667, 0.6669, 0.577], ["Si", 0.3337, 0.9996, 0.5768], ["Si", 0.1662, 0.1658, 0.5769], ["Si", 0.3333, 0.4999, 0.5767], ["Si", 0.5, 0.8335, 0.5766], ["Si", 0.4998, 0.334, 0.5767], ["Si", 0.6662, 0.6666, 0.5769], ["Si", 0.8335, 0.9992, 0.5768], ["Si", 0.6672, 0.1673, 0.5766], ["Si", 0.8335, 0.4998, 0.5767], ["Si", 0.9996, 0.8327, 0.5768], ["Si", 0.0008, 0.3338, 0.5767], ["C", 0.1667, 0.5, 0.5621], ["C", 0.3333, 0.8333, 0.5621], ["C", 0.1667, 1.0, 0.5621], ["C", 0.3333, 0.3333, 0.5621], ["C", 0.5, 0.6667, 0.5621], ["C", 0.5, 0.1667, 0.5621], ["C", 0.6667, 0.5, 0.5621], ["C", 0.8333, 0.8333, 0.5621], ["C", 0.6667, 1.0, 0.5621], ["C", 0.8333, 0.3333, 0.5621], ["C", 0.0, 0.6667, 0.5621], ["C", 0.0, 0.1667, 0.5621], ["Si", 0.1667, 0.5, 0.5182], ["Si", 0.3333, 0.8333, 0.5182], ["Si", 0.1667, 1.0, 0.5182], ["Si", 0.3333, 0.3333, 0.5182], ["Si", 0.5, 0.6667, 0.5182], ["Si", 0.5, 0.1667, 0.5182], ["Si", 0.6667, 0.5, 0.5182], ["Si", 0.8333, 0.8333, 0.5182], ["Si", 0.6667, 1.0, 0.5182], ["Si", 0.8333, 0.3333, 0.5182], ["Si", 0.0, 0.6667, 0.5182], ["Si", 0.0, 0.1667, 0.5182], ["C", 0.1667, 0.6667, 0.5036], ["C", 0.3333, 0.0, 0.5036], ["C", 0.1667, 0.1667, 0.5036], ["C", 0.3333, 0.5, 0.5036], ["C", 0.5, 0.8333, 0.5036], ["C", 0.5, 0.3333, 0.5036], ["C", 0.6667, 0.6667, 0.5036], ["C", 0.8333, 0.0, 0.5036], ["C", 0.6667, 0.1667, 0.5036], ["C", 0.8333, 0.5, 0.5036], ["C", 0.0, 0.8333, 0.5036], ["C", 0.0, 0.3333, 0.5036], ["Si", 0.1667, 0.6667, 0.4599], ["Si", 0.3333, 0.0, 0.4599], ["Si", 0.1667, 0.1667, 0.4599], ["Si", 0.3333, 0.5, 0.4599], ["Si", 0.5, 0.8333, 0.4599], ["Si", 0.5, 0.3333, 0.4599], ["Si", 0.6667, 0.6667, 0.4599], ["Si", 0.8333, 0.0, 0.4599], ["Si", 0.6667, 0.1667, 0.4599], ["Si", 0.8333, 0.5, 0.4599], ["Si", 0.0, 0.8333, 0.4599], ["Si", 0.0, 0.3333, 0.4599], ["C", 1.0, 0.5, 0.4454], ["C", 0.1667, 0.8333, 0.4454], ["C", 0.0, 0.0, 0.4454], ["C", 0.1667, 0.3333, 0.4454], ["C", 0.3333, 0.6667, 0.4454], ["C", 0.3333, 0.1667, 0.4454], ["C", 0.5, 0.5, 0.4454], ["C", 0.6667, 0.8333, 0.4454], ["C", 0.5, 1.0, 0.4454], ["C", 0.6667, 0.3333, 0.4454], ["C", 0.8333, 0.6667, 0.4454], ["C", 0.8333, 0.1667, 0.4454], ["Si", 1.0, 0.5, 0.4015], ["Si", 0.1667, 0.8333, 0.4015], ["Si", 0.0, 0.0, 0.4015], ["Si", 0.1667, 0.3333, 0.4015], ["Si", 0.3333, 0.6667, 0.4015], ["Si", 0.3333, 0.1667, 0.4015], ["Si", 0.5, 0.5, 0.4015], ["Si", 0.6667, 0.8333, 0.4015], ["Si", 0.5, 1.0, 0.4015], ["Si", 0.6667, 0.3333, 0.4015], ["Si", 0.8333, 0.6667, 0.4015], ["Si", 0.8333, 0.1667, 0.4015], ["C", 0.1667, 0.6667, 0.3869], ["C", 0.3333, 0.0, 0.3869], ["C", 0.1667, 0.1667, 0.3869], ["C", 0.3333, 0.5, 0.3869], ["C", 0.5, 0.8333, 0.3869], ["C", 0.5, 0.3333, 0.3869], ["C", 0.6667, 0.6667, 0.3869], ["C", 0.8333, 0.0, 0.3869], ["C", 0.6667, 0.1667, 0.3869], ["C", 0.8333, 0.5, 0.3869], ["C", 0.0, 0.8333, 0.3869], ["C", 0.0, 0.3333, 0.3869], ["H", 0.1667, 0.6667, 0.3621], ["H", 0.3333, 0.0, 0.3621], ["H", 0.1667, 0.1667, 0.3621], ["H", 0.3333, 0.5, 0.3621], ["H", 0.5, 0.8333, 0.3621], ["H", 0.5, 0.3333, 0.3621], ["H", 0.6667, 0.6667, 0.3621], ["H", 0.8333, 0.0, 0.3621], ["H", 0.6667, 0.1667, 0.3621], ["H", 0.8333, 0.5, 0.3621], ["H", 0.0, 0.8333, 0.3621], ["H", 0.0, 0.3333, 0.3621], ["Si", 0.9997, 0.5011, 0.0012], ["Si", 0.1687, 0.8346, 0.0006], ["Si", 0.001, 0.9984, 0.9986], ["Si", 0.1639, 0.3326, 0.0], ["Si", 0.3317, 0.6669, 0.9999], ["Si", 0.3309, 0.1661, 0.9994], ["Si", 0.4926, 0.4945, 0.9997], ["Si", 0.6688, 0.835, 0.9993], ["Si", 0.499, 0.9978, 0.0001], ["Si", 0.6665, 0.3342, 0.0004], ["Si", 0.8303, 0.6658, 0.9991], ["Si", 0.8321, 0.1684, 0.0004], ["C", 0.1663, 0.6674, 0.0149], ["C", 0.3345, 0.0015, 0.0145], ["C", 0.1648, 0.1653, 0.0142], ["C", 0.3313, 0.4999, 0.0143], ["C", 0.5011, 0.8325, 0.0143], ["C", 0.4987, 0.3321, 0.0141], ["C", 0.6627, 0.6646, 0.0131], ["C", 0.8351, 0.0015, 0.0136], ["C", 0.6647, 0.1666, 0.0143], ["C", 0.8319, 0.5013, 0.0146], ["C", 0.9985, 0.8313, 0.0137], ["C", 0.9983, 0.333, 0.0148], ["Si", 0.1666, 0.6668, 0.0584], ["Si", 0.3338, 0.0006, 0.0582], ["Si", 0.1659, 0.1659, 0.058], ["Si", 0.3332, 0.5002, 0.0581], ["Si", 0.5003, 0.833, 0.0581], ["Si", 0.4996, 0.3328, 0.0581], ["Si", 0.6655, 0.6661, 0.0578], ["Si", 0.8341, 0.0006, 0.0579], ["Si", 0.666, 0.1666, 0.0583], ["Si", 0.833, 0.5006, 0.0583], ["Si", 0.9996, 0.8326, 0.0579], ["Si", 0.9996, 0.3328, 0.0584], ["C", 0.1667, 0.5, 0.0728], ["C", 0.3333, 0.8333, 0.0728], ["C", 0.1667, 1.0, 0.0728], ["C", 0.3333, 0.3333, 0.0728], ["C", 0.5, 0.6667, 0.0728], ["C", 0.5, 0.1667, 0.0728], ["C", 0.6667, 0.5, 0.0728], ["C", 0.8333, 0.8333, 0.0728], ["C", 0.6667, 1.0, 0.0728], ["C", 0.8333, 0.3333, 0.0728], ["C", 0.0, 0.6667, 0.0728], ["C", 0.0, 0.1667, 0.0728], ["Si", 0.1667, 0.5, 0.1167], ["Si", 0.3333, 0.8333, 0.1167], ["Si", 0.1667, 1.0, 0.1167], ["Si", 0.3333, 0.3333, 0.1167], ["Si", 0.5, 0.6667, 0.1167], ["Si", 0.5, 0.1667, 0.1167], ["Si", 0.6667, 0.5, 0.1167], ["Si", 0.8333, 0.8333, 0.1167], ["Si", 0.6667, 1.0, 0.1167], ["Si", 0.8333, 0.3333, 0.1167], ["Si", 0.0, 0.6667, 0.1167], ["Si", 0.0, 0.1667, 0.1167], ["C", 0.1667, 0.6667, 0.1313], ["C", 0.3333, 0.0, 0.1313], ["C", 0.1667, 0.1667, 0.1313], ["C", 0.3333, 0.5, 0.1313], ["C", 0.5, 0.8333, 0.1313], ["C", 0.5, 0.3333, 0.1313], ["C", 0.6667, 0.6667, 0.1313], ["C", 0.8333, 0.0, 0.1313], ["C", 0.6667, 0.1667, 0.1313], ["C", 0.8333, 0.5, 0.1313], ["C", 0.0, 0.8333, 0.1313], ["C", 0.0, 0.3333, 0.1313], ["Si", 0.1667, 0.6667, 0.175], ["Si", 0.3333, 0.0, 0.175], ["Si", 0.1667, 0.1667, 0.175], ["Si", 0.3333, 0.5, 0.175], ["Si", 0.5, 0.8333, 0.175], ["Si", 0.5, 0.3333, 0.175], ["Si", 0.6667, 0.6667, 0.175], ["Si", 0.8333, 0.0, 0.175], ["Si", 0.6667, 0.1667, 0.175], ["Si", 0.8333, 0.5, 0.175], ["Si", 0.0, 0.8333, 0.175], ["Si", 0.0, 0.3333, 0.175], ["C", 1.0, 0.5, 0.1894], ["C", 0.1667, 0.8333, 0.1894], ["C", 0.0, 0.0, 0.1894], ["C", 0.1667, 0.3333, 0.1894], ["C", 0.3333, 0.6667, 0.1894], ["C", 0.3333, 0.1667, 0.1894], ["C", 0.5, 0.5, 0.1894], ["C", 0.6667, 0.8333, 0.1894], ["C", 0.5, 1.0, 0.1894], ["C", 0.6667, 0.3333, 0.1894], ["C", 0.8333, 0.6667, 0.1894], ["C", 0.8333, 0.1667, 0.1894], ["Si", 1.0, 0.5, 0.2333], ["Si", 0.1667, 0.8333, 0.2333], ["Si", 0.0, 0.0, 0.2333], ["Si", 0.1667, 0.3333, 0.2333], ["Si", 0.3333, 0.6667, 0.2333], ["Si", 0.3333, 0.1667, 0.2333], ["Si", 0.5, 0.5, 0.2333], ["Si", 0.6667, 0.8333, 0.2333], ["Si", 0.5, 1.0, 0.2333], ["Si", 0.6667, 0.3333, 0.2333], ["Si", 0.8333, 0.6667, 0.2333], ["Si", 0.8333, 0.1667, 0.2333], ["C", 0.1667, 0.6667, 0.2479], ["C", 0.3333, 0.0, 0.2479], ["C", 0.1667, 0.1667, 0.2479], ["C", 0.3333, 0.5, 0.2479], ["C", 0.5, 0.8333, 0.2479], ["C", 0.5, 0.3333, 0.2479], ["C", 0.6667, 0.6667, 0.2479], ["C", 0.8333, 0.0, 0.2479], ["C", 0.6667, 0.1667, 0.2479], ["C", 0.8333, 0.5, 0.2479], ["C", 0.0, 0.8333, 0.2479], ["C", 0.0, 0.3333, 0.2479], ["H", 0.1667, 0.6667, 0.2727], ["H", 0.3333, 0.0, 0.2727], ["H", 0.1667, 0.1667, 0.2727], ["H", 0.3333, 0.5, 0.2727], ["H", 0.5, 0.8333, 0.2727], ["H", 0.5, 0.3333, 0.2727], ["H", 0.6667, 0.6667, 0.2727], ["H", 0.8333, 0.0, 0.2727], ["H", 0.6667, 0.1667, 0.2727], ["H", 0.8333, 0.5, 0.2727], ["H", 0.0, 0.8333, 0.2727], ["H", 0.0, 0.3333, 0.2727], ["Hf", 0.155, 0.4833, 0.8788], ["O", 0.1893, 0.8506, 0.9628], ["Hf", 0.5029, 0.1333, 0.8834], ["O", 0.3391, 0.003, 0.9112], ["O", 0.9996, 0.4949, 0.6726], ["O", 0.0035, 0.3287, 0.9095], ["Hf", 0.3028, 0.832, 0.7549], ["O", 0.3258, 0.6563, 0.857], ["O", 0.4936, 0.8375, 0.9099], ["O", 0.328, 0.451, 0.7347], ["O", 0.0228, 0.2805, 0.7875], ["O", 0.3455, 0.6686, 0.6727], ["O", 0.8477, 0.011, 0.9096], ["O", 0.183, 0.1738, 0.9126], ["O", 0.858, 0.7824, 0.8757], ["Hf", 0.092, 0.926, 0.7069], ["O", 0.9265, 0.8378, 0.7388], ["O", 0.3398, 0.994, 0.7274], ["O", 0.17, 0.121, 0.7256], ["O", 0.3426, 0.1649, 0.6729], ["Hf", 0.2768, 0.7773, 0.8262], ["O", 0.3235, 0.1691, 0.9614], ["O", 0.9989, 0.9823, 0.6736], ["O", 0.0038, 0.9813, 0.9605], ["O", 0.2914, 0.6575, 0.736], ["Hf", 0.7836, 0.8038, 0.8334], ["O", 0.8144, 0.179, 0.8413], ["Ga", 0.2953, 0.3507, 0.9352], ["O", 0.3324, 0.4915, 0.9035], ["O", 0.5662, 0.584, 0.8486], ["Ga", 0.6145, 0.4508, 0.8597], ["O", 0.1619, 0.3363, 0.9628], ["O", 0.6544, 0.8342, 0.6739], ["O", 0.1434, 0.6443, 0.9046], ["O", 0.8102, 0.6628, 0.9605], ["O", 0.0425, 0.843, 0.9145], ["Hf", 0.9807, 0.6785, 0.8785], ["O", 0.6412, 0.8582, 0.8536], ["Hf", 0.702, 0.0153, 0.6995], ["O", 0.7087, 0.1884, 0.7918], ["O", 0.478, 0.4691, 0.9608], ["O", 0.6465, 0.661, 0.913], ["O", 0.1031, 0.2778, 0.8593], ["O", 0.1462, 0.7912, 0.7871], ["O", 0.8205, 0.6536, 0.6727], ["O", 0.6039, 0.2799, 0.8455], ["O", 0.8399, 0.1608, 0.6716], ["O", 0.6736, 0.1682, 0.9082], ["Hf", 0.8609, 0.3573, 0.9336], ["O", 0.0951, 0.7334, 0.7303], ["O", 0.6909, 0.8548, 0.961], ["Hf", 0.5048, 0.6813, 0.8811], ["O", 0.4614, 0.9786, 0.8512], ["O", 0.8908, 0.4803, 0.7878], ["Hf", 0.1885, 0.4691, 0.764], ["O", 0.8065, 0.5523, 0.8461], ["Hf", 0.6638, 0.9969, 0.9334], ["Hf", 0.6755, 0.5149, 0.7029], ["O", 0.1798, 0.3278, 0.6727], ["Ga", 0.0047, 0.5546, 0.7104], ["O", 0.8026, 0.7226, 0.7902], ["Ga", 0.9836, 0.1819, 0.826], ["Hf", 0.7461, 0.8354, 0.755], ["Ga", 0.0207, 0.1695, 0.8963], ["O", 0.5042, 0.9853, 0.9619], ["Hf", 0.6257, 0.0047, 0.821], ["O", 0.6302, 0.6465, 0.7292], ["O", 0.4339, 0.9039, 0.7934], ["Hf", 0.8411, 0.237, 0.7567], ["O", 0.8163, 0.1731, 0.9619], ["O", 0.1615, 0.8419, 0.673], ["O", 0.0152, 0.4174, 0.7367], ["O", 0.692, 0.8891, 0.7956], ["O", 0.5264, 0.0157, 0.6734], ["O", 0.8323, 0.5281, 0.7303], ["Hf", 0.6452, 0.4874, 0.9327], ["O", 0.8247, 0.5022, 0.9099], ["Hf", 0.2998, 0.7979, 0.9315], ["Hf", 0.4514, 0.6555, 0.7086], ["O", 0.5672, 0.8479, 0.7312], ["Hf", 0.8554, 0.8318, 0.9255], ["Hf", 0.819, 0.3745, 0.8272], ["Hf", 0.9416, 0.6744, 0.7684], ["O", 0.6544, 0.3372, 0.6733], ["O", 0.9911, 0.4949, 0.9637], ["O", 0.1337, 0.7985, 0.85], ["O", 0.3256, 0.6763, 0.9624], ["O", 0.8333, 0.0545, 0.7391], ["O", 0.2401, 0.6067, 0.7971], ["Ga", 0.1886, 0.0176, 0.9351], ["O", 0.4974, 0.3275, 0.7211], ["O", 0.678, 0.3478, 0.9617], ["O", 0.0025, 0.4885, 0.8529], ["Hf", 0.4996, 0.1567, 0.7033], ["O", 0.6764, 0.1725, 0.7245], ["Hf", 0.2949, 0.2946, 0.7039], ["O", 0.5267, 0.3463, 0.8976], ["O", 0.9473, 0.9988, 0.8283], ["O", 0.493, 0.5039, 0.6751]]}, "definitions": "The barrier for holes is the channel's valence edge less the insulator's, and that for electrons is the insulator's conduction edge less the channel's. By our own rule, the glass's valence edge passes over one filled level for every 20 anions, which in oxides usually puts it 0.2 to 0.7 eV under the highest, and with nitrogen can put it further. Its conduction edge passes over up to as many empty levels that are spread over fewer than ten atoms.", "run_times": ["r²SCAN and HSE06 on the channel's crystal (8 atoms): 8 s on 16 vCPUs (Intel Xeon).", "melt, quench and vibrations of the glass with PET-MAD, 6 runs (116 atoms): 2,748 to 3,529 s each on 4 vCPUs (AMD EPYC).", "r²SCAN relaxation of the glass in the DFT code, 6 runs (116 atoms): 183 to 1,103 s each on 16 vCPUs (AMD EPYC).", "levels of the glass in the DFT code, once with HSE06 and twice with dielectric-dependent PBE0, 6 runs (116 atoms): 951 to 1,694 s each on 16 vCPUs (AMD EPYC).", "melt and quench of the insulator on the channel with PET-MAD, 10 runs (267 atoms): 1,238 to 2,472 s each on 16 vCPUs (AMD EPYC).", "r²SCAN relaxation of the stack in the DFT code, 10 runs (363 atoms): 192 to 507 s each on 16 vCPUs (AMD EPYC)."]}